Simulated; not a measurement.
{"material": "MoNi₄ on GaN(000-1)", "family": "contacts to nitride semiconductors", "design": {"semiconductor": "GaN", "face": "(000-1)", "contact": "MoNi4"}, "name": "MoNi₄ on GaN(000-1)", "semiconductor": "GaN", "semiconductor_face": "(000-1)", "contact": "MoNi4", "contact_structure": "relaxed from COD 1523776", "contact_space_group": "I4/m", "spin": "none, so any magnetic order is left out", "terminating_element": null, "segregated_element": null, "method": "Periodic cells of alternating semiconductor and contact, each with two interfaces and its own orientation of the contact, which takes the strain. The learned potential PET-MAD chose each cell's endings and arrangement. Our DFT code then relaxed all but the semiconductor's middle in r²SCAN (PAW, 480 eV). A barrier joins r²SCAN's Fermi level to the bulk's HSE06 band edges through the electrostatic potential in that middle, with spin–orbit coupling in the valence edge. It is the named face's, and the interface energy is the mean of that face's and the opposite one's. The interface energy is against the bulk semiconductor and the strained contact, whose strain energy is the learned potential's, at the chemical potentials given, which are in the middle of any range that is left free, and against the pure element for any added atoms. That with no reservoir has each cell at the potentials that favour it least, of those that the two crystals allow. A relaxation has settled once its forces are under 0.12 eV/Å and the next step promises under 0.03 eV, or once they are under 0.35 eV/Å and two steps have gained under 0.03 eV.", "check_against_measurements": {"summary": "This method failed its comparison with measurements on such contacts. Against published electron barriers of 13 contacts on GaN and AlN, it was 1.16 eV off (root mean square), though studies of n-type and p-type layers differ by more than that among themselves. Within one study, the difference between two contacts was 1.00 eV off, which is worse than the 0.42 eV of predicting none. AlGaN₂, BN, most compounds and interface energies are unchecked. That comparison came before the search was made to favour stoichiometric faces, and a rerun of most of its cases was still worse than predicting none. The calculated gaps of GaN and AlN are 3.15 and 5.61 eV, against a measured 3.43 (Liu et al., MRS Proceedings) and 6.02 (Physical Review B 82, 075208, 2010). So these values are this method's, and aren't known to be a real contact's.", "properties": {}}, "notes": ["on this polar face the barrier is rough, as the potential's slope in the semiconductor's middle is followed in a straight line to the face", "every interface is clean and at 0 K; the search lets the outer 3 to 4 Å of each crystal mix, which for a reactive metal can take up most or all of the contact, as that may be only 11 Å thick", "the search is short and can miss the lowest arrangement, and the barriers have no image lowering or band bending", "the k-mesh is shifted to leave out the zone's centre, so states at a band's very edge aren't sampled; a negative barrier means that the Fermi level lies in the band, and its size is rough", "VASP supplied the band edges' small steps from the k-mesh to the true extrema, and the spin–orbit shift", "in choosing the cells, any more or less N than a stoichiometric face has was priced at whichever end of the semiconductor's range of chemical potentials favours it least", "the search could add or remove outer atoms, so the element that meets the contact needn't be the one that usually ends this face"], "electron_barrier_eV": 0.93, "hole_barrier_eV": 2.22, "hse06_band_gap_eV": 3.15, "interface_energy_J_per_m2": 2.14, "interface_energy_with_no_reservoir_J_per_m2": 2.16, "values_are": "means over the cells", "cells_without_a_result": 0, "barrier_standard_error_eV": 0.19, "barrier_standard_error_is": "from the 0.27 eV by which such a contact's cells usually scatter", "chemical_potentials_against_the_elements_eV": {"Ga": -0.65, "N": -0.65, "Mo": -0.09, "Ni": -0.02}, "cells": [{"contact_face": "(101)", "contact_strains_percent": [-2.6, -4.5], "area_angstrom2": 35.2, "formula": "Ga36Mo8N36Ni32", "electron_barrier_eV": 0.93, "hole_barrier_eV": 2.22, "interface_energy_J_per_m2": 2.09, "rough_electron_barrier_at_the_opposite_face_eV": 1.19, "k_mesh": [6, 4, 1], "largest_force_eV_per_angstrom": 0.099, "relaxation_settled": true, "thickest_mixed_layer_angstrom": 0.0, "contact_atoms": 40, "contact_atoms_over_3.6_angstrom_from_the_semiconductors": 27, "structure_from_the_learned_potential": {"lattice_angstrom": [[4.783, 2.761, 0.0], [-3.188, 5.523, 0.0], [1.705, 1.555, 36.365]], "species": ["Ni", "Ni", "Mo", "Mo", "Ni", "Ni", "Ni", "Ni", "Ni", "Ni", "Ni", "Ga", "Ga", "Ga", "Ga", "N", "N", "N", "N", "Ga", "Ga", "Ga", "Ga", "N", "N", "N", "N", "Ga", "Ga", "Ga", "Ga", "N", "N", "N", "N", "Ga", "Ga", "Ga", "Ga", "N", "N", "N", "N", "Ga", "Ga", "Ga", "Ga", "N", "N", "N", "N", "Ga", "Ga", "Ga", "Ga", "N", "N", "N", "N", "Ga", "Ga", "Ga", "Ga", "N", "N", "N", "N", "Ga", "Ga", "Ga", "Ga", "N", "N", "N", "N", "Ga", "Ga", "Ga", "Ga", "N", "N", "N", "N", "Ni", "Mo", "Ni", "Mo", "Ni", "Ni", "Ni", "Ni", "Ni", "Ni", "Ni", "Mo", "Mo", "Ni", "Ni", "Ni", "Ni", "Ni", "Ni", "Ni", "Ni", "Mo", "Mo", "Ni", "Ni", "Ni", "Ni", "Ni", "Ni"], "cartesian_positions_angstrom": [[0.685, 2.469, -15.076], [1.484, 6.605, -15.055], [-0.879, 6.285, -14.444], [3.08, 4.895, -14.411], [-0.072, 0.39, -13.806], [0.715, 4.539, -13.795], [-1.644, 4.183, -13.172], [2.371, 2.894, -13.177], [0.004, 2.539, -12.709], [0.841, 6.658, -12.654], [-1.552, 6.376, -12.142], [-1.581, 2.798, -10.847], [4.703, 2.749, -10.751], [1.616, 2.792, -10.696], [0.037, 5.462, -10.659], [1.616, 6.434, -10.065], [3.179, 3.726, -10.069], [-1.611, 6.421, -10.037], [0.014, 3.663, -10.032], [3.187, 3.693, -8.104], [1.602, 6.441, -8.09], [0.0, 3.668, -8.078], [-1.597, 6.434, -8.078], [0.004, 5.517, -7.468], [4.774, 2.759, -7.47], [1.602, 2.756, -7.466], [3.187, 5.521, -7.456], [-1.594, 2.761, -5.499], [0.002, 5.521, -5.504], [-0.002, -0.0, -5.505], [1.598, 2.76, -5.504], [1.593, 6.443, -4.874], [-1.595, 6.44, -4.877], [3.189, 3.681, -4.873], [0.002, 3.68, -4.875], [1.594, 6.443, -2.917], [-1.594, 6.443, -2.917], [3.188, 3.682, -2.917], [0.0, 3.682, -2.917], [-1.594, 2.761, -2.277], [0.0, 5.522, -2.277], [0.0, 0.0, -2.277], [1.594, 2.761, -2.277], [-1.594, 2.761, -0.32], [0.0, 5.522, -0.32], [0.0, 0.0, -0.32], [1.594, 2.761, -0.32], [1.594, 6.443, 0.32], [-1.594, 6.443, 0.32], [3.188, 3.682, 0.32], [0.0, 3.682, 0.32], [1.594, 6.443, 2.277], [-1.594, 6.443, 2.277], [3.188, 3.682, 2.277], [0.0, 3.682, 2.277], [-1.594, 2.761, 2.917], [0.0, 5.522, 2.917], [0.0, 0.0, 2.917], [1.594, 2.761, 2.917], [-1.596, 2.766, 4.863], [0.003, 5.522, 4.856], [-0.002, 0.002, 4.866], [1.597, 2.766, 4.868], [1.589, 6.442, 5.518], [-1.588, 6.44, 5.5], [3.19, 3.691, 5.516], [-0.003, 3.686, 5.511], [-1.576, 6.429, 7.436], [-0.012, 3.69, 7.454], [1.588, 6.443, 7.464], [3.189, 3.702, 7.466], [1.58, 2.751, 8.049], [-3.178, 5.528, 8.076], [-1.602, 2.787, 8.129], [0.008, 5.515, 8.153], [1.606, 2.706, 9.97], [0.031, 0.066, 10.008], [3.159, 5.552, 10.094], [-0.007, 5.501, 10.129], [3.17, 3.692, 10.498], [-1.577, 6.435, 10.725], [1.577, 6.515, 10.75], [0.022, 3.629, 10.756], [2.839, 3.335, 12.277], [0.348, 3.066, 12.694], [1.864, 1.114, 12.707], [1.245, 7.016, 12.685], [2.846, 5.395, 13.368], [0.429, 5.134, 13.88], [-0.29, 0.952, 13.921], [-1.879, 4.788, 14.429], [2.078, 3.366, 14.507], [-0.278, 3.109, 15.156], [0.52, 7.244, 15.168], [1.359, 1.357, 15.725], [2.143, 5.519, 15.779], [3.765, 3.807, 16.37], [-0.226, 5.184, 16.362], [-2.596, 4.874, 16.996], [1.385, 3.487, 16.999], [-0.953, 3.183, 17.606], [3.032, 1.798, 17.605], [0.658, 1.49, 18.208], [1.45, 5.626, 18.226], [-0.913, 5.297, 18.843], [3.073, 3.912, 18.836], [1.508, 7.717, 19.434], [0.703, 3.575, 19.472], [-1.672, 3.27, 20.096], [2.313, 1.885, 20.094], [-0.012, 1.572, 20.672], [0.779, 5.716, 20.672]]}, "structure_relaxed_in_r2scan": {"lattice_angstrom": [[4.783, 2.761, 0.0], [-3.188, 5.523, 0.0], [1.788, 1.571, 36.418]], "species": ["Ni", "Ni", "Mo", "Mo", "Ni", "Ni", "Ni", "Ni", "Ni", "Ni", "Ni", "Ga", "Ga", "Ga", "Ga", "N", "N", "N", "N", "Ga", "Ga", "Ga", "Ga", "N", "N", "N", "N", "Ga", "Ga", "Ga", "Ga", "N", "N", "N", "N", "Ga", "Ga", "Ga", "Ga", "N", "N", "N", "N", "Ga", "Ga", "Ga", "Ga", "N", "N", "N", "N", "Ga", "Ga", "Ga", "Ga", "N", "N", "N", "N", "Ga", "Ga", "Ga", "Ga", "N", "N", "N", "N", "Ga", "Ga", "Ga", "Ga", "N", "N", "N", "N", "Ga", "Ga", "Ga", "Ga", "N", "N", "N", "N", "Ni", "Mo", "Ni", "Mo", "Ni", "Ni", "Ni", "Ni", "Ni", "Ni", "Ni", "Mo", "Mo", "Ni", "Ni", "Ni", "Ni", "Ni", "Ni", "Ni", "Ni", "Mo", "Mo", "Ni", "Ni", "Ni", "Ni", "Ni", "Ni"], "cartesian_positions_angstrom": [[0.632, 2.435, -15.098], [1.429, 6.571, -15.087], [-0.931, 6.224, -14.493], [3.033, 4.832, -14.484], [-0.141, 0.344, -13.78], [0.662, 4.505, -13.783], [-1.702, 4.112, -13.204], [2.323, 2.857, -13.202], [-0.03, 2.474, -12.728], [0.799, 6.625, -12.691], [-1.552, 6.312, -12.181], [-1.554, 2.83, -10.847], [4.709, 2.759, -10.758], [1.619, 2.8, -10.741], [0.058, 5.497, -10.647], [1.642, 6.456, -10.049], [3.185, 3.741, -10.081], [-1.6, 6.442, -10.044], [0.037, 3.688, -10.027], [3.193, 3.705, -8.123], [1.615, 6.455, -8.091], [0.014, 3.68, -8.086], [-1.592, 6.447, -8.092], [0.011, 5.531, -7.467], [4.781, 2.774, -7.466], [1.612, 2.765, -7.463], [3.199, 5.531, -7.454], [-1.59, 2.764, -5.503], [0.004, 5.526, -5.509], [-0.0, 0.005, -5.509], [1.602, 2.764, -5.508], [1.597, 6.448, -4.872], [-1.591, 6.445, -4.873], [3.192, 3.686, -4.868], [0.006, 3.685, -4.872], [1.594, 6.443, -2.917], [-1.594, 6.443, -2.917], [3.188, 3.682, -2.917], [0.0, 3.682, -2.917], [-1.594, 2.761, -2.277], [0.0, 5.522, -2.277], [0.0, 0.0, -2.277], [1.594, 2.761, -2.277], [-1.594, 2.761, -0.32], [0.0, 5.522, -0.32], [0.0, 0.0, -0.32], [1.594, 2.761, -0.32], [1.594, 6.443, 0.32], [-1.594, 6.443, 0.32], [3.188, 3.682, 0.32], [0.0, 3.682, 0.32], [1.594, 6.443, 2.277], [-1.594, 6.443, 2.277], [3.188, 3.682, 2.277], [0.0, 3.682, 2.277], [-1.594, 2.761, 2.917], [0.0, 5.522, 2.917], [0.0, 0.0, 2.917], [1.594, 2.761, 2.917], [-1.596, 2.768, 4.867], [0.004, 5.526, 4.86], [-0.001, 0.005, 4.869], [1.596, 2.768, 4.871], [1.591, 6.448, 5.514], [-1.587, 6.444, 5.498], [3.191, 3.693, 5.513], [-0.002, 3.69, 5.506], [-1.573, 6.44, 7.44], [-0.007, 3.699, 7.454], [1.591, 6.453, 7.466], [3.192, 3.708, 7.467], [1.586, 2.763, 8.051], [-3.172, 5.539, 8.078], [-1.598, 2.793, 8.117], [0.011, 5.526, 8.143], [1.608, 2.724, 9.982], [0.03, 0.082, 10.019], [3.16, 5.559, 10.086], [-0.012, 5.511, 10.127], [3.173, 3.704, 10.517], [-1.574, 6.454, 10.725], [1.576, 6.526, 10.735], [0.012, 3.645, 10.744], [2.818, 3.312, 12.293], [0.311, 3.087, 12.694], [1.871, 1.116, 12.709], [1.234, 6.98, 12.666], [2.835, 5.338, 13.404], [0.421, 5.127, 13.882], [-0.285, 0.945, 13.913], [-1.902, 4.766, 14.402], [2.045, 3.347, 14.504], [-0.298, 3.092, 15.149], [0.502, 7.245, 15.138], [1.347, 1.339, 15.723], [2.122, 5.522, 15.787], [3.746, 3.798, 16.37], [-0.235, 5.168, 16.362], [-2.592, 4.869, 16.99], [1.386, 3.477, 17.001], [-0.974, 3.164, 17.611], [3.017, 1.776, 17.603], [0.658, 1.473, 18.218], [1.442, 5.602, 18.238], [-0.912, 5.287, 18.854], [3.072, 3.894, 18.848], [1.506, 7.701, 19.438], [0.703, 3.556, 19.488], [-1.654, 3.257, 20.109], [2.33, 1.873, 20.127], [-0.003, 1.535, 20.692], [0.793, 5.686, 20.702]]}}, {"contact_face": "(110)", "contact_strains_percent": [-1.0, -5.5], "area_angstrom2": 52.8, "formula": "Ga54Mo16N54Ni56", "electron_barrier_eV": 0.92, "hole_barrier_eV": 2.23, "interface_energy_J_per_m2": 2.2, "rough_electron_barrier_at_the_opposite_face_eV": 1.47, "k_mesh": [4, 4, 1], "largest_force_eV_per_angstrom": 0.107, "relaxation_settled": true, "thickest_mixed_layer_angstrom": 0.0, "contact_atoms": 72, "contact_atoms_over_3.6_angstrom_from_the_semiconductors": 53, "structure_from_the_learned_potential": {"lattice_angstrom": [[-3.188, 5.523, 0.0], [-6.377, -5.523, 0.0], [-1.597, 2.871, 39.019]], "species": ["Ni", "Ni", "Ni", "Ni", "Mo", "Mo", "Mo", "Mo", "Ni", "Ni", "Ni", "Ni", "Ni", "Ni", "Ni", "Ga", "Ga", "Ga", "Ga", "Ga", "Ga", "N", "N", "N", "N", "N", "N", "Ga", "Ga", "Ga", "Ga", "Ga", "Ga", "N", "N", "N", "N", "N", "N", "Ga", "Ga", "Ga", "Ga", "Ga", "Ga", "N", "N", "N", "N", "N", "N", "Ga", "Ga", "Ga", "Ga", "Ga", "Ga", "N", "N", "N", "N", "N", "N", "Ga", "Ga", "Ga", "Ga", "Ga", "Ga", "N", "N", "N", "N", "N", "N", "Ga", "Ga", "Ga", "Ga", "Ga", "Ga", "N", "N", "N", "N", "N", "N", "Ga", "Ga", "Ga", "Ga", "Ga", "Ga", "N", "N", "N", "N", "N", "N", "Ga", "Ga", "Ga", "Ga", "Ga", "Ga", "N", "N", "N", "N", "N", "N", "Ga", "Ga", "Ga", "Ga", "Ga", "Ga", "N", "N", "N", "N", "N", "N", "Ni", "Mo", "Mo", "Mo", "Mo", "Ni", "Ni", "Ni", "Ni", "Ni", "Ni", "Ni", "Ni", "Ni", "Ni", "Ni", "Ni", "Ni", "Ni", "Ni", "Ni", "Mo", "Mo", "Mo", "Mo", "Ni", "Ni", "Ni", "Ni", "Ni", "Ni", "Ni", "Ni", "Ni", "Ni", "Ni", "Ni", "Ni", "Ni", "Ni", "Ni", "Mo", "Mo", "Mo", "Mo", "Ni", "Ni", "Ni", "Ni", "Ni", "Ni", "Ni", "Ni", "Ni", "Ni", "Ni", "Ni"], "cartesian_positions_angstrom": [[-1.552, -0.817, -15.0], [-4.63, 0.577, -14.838], [-7.674, -2.44, -14.706], [-4.66, -3.676, -14.658], [-3.652, 2.772, -14.05], [-6.764, -0.213, -13.951], [-3.716, -1.506, -13.89], [-6.789, -4.578, -13.727], [-2.772, 0.729, -13.212], [-5.806, 2.064, -13.126], [-5.984, -2.315, -12.967], [-8.588, -1.253, -12.802], [-1.534, -1.167, -12.617], [-4.891, -0.01, -12.392], [-7.986, 1.117, -12.252], [-4.801, 2.734, -10.795], [-7.949, -2.764, -10.772], [-0.052, -0.071, -10.763], [-4.794, -2.576, -10.735], [-3.082, -0.026, -10.733], [-6.437, -0.046, -10.636], [-8.009, 0.973, -10.124], [-4.762, 0.89, -10.12], [-3.185, 3.625, -10.042], [-1.558, 0.943, -10.05], [-3.173, -1.84, -10.014], [-6.423, -1.842, -9.969], [-4.77, 0.91, -8.114], [-3.184, 3.661, -8.092], [-1.584, 0.925, -8.09], [-3.181, -1.848, -8.079], [-7.985, 0.939, -8.105], [-6.394, -1.848, -8.04], [-6.384, 0.016, -7.483], [-9.558, -0.009, -7.477], [-4.781, 2.743, -7.466], [-3.182, -0.002, -7.467], [-4.785, -2.761, -7.453], [-1.601, 2.749, -7.433], [-6.377, 0.007, -5.51], [-4.78, 2.756, -5.507], [-4.781, -2.761, -5.496], [-3.187, -0.0, -5.506], [-7.975, -2.766, -5.488], [0.003, -0.004, -5.51], [-7.972, 0.919, -4.874], [-3.185, -1.843, -4.875], [-6.378, -1.837, -4.876], [-4.783, 0.917, -4.874], [-3.192, 3.682, -4.871], [-1.591, 0.913, -4.872], [-7.971, 0.92, -2.917], [-3.188, -1.841, -2.917], [-6.377, -1.841, -2.917], [-4.783, 0.92, -2.917], [-3.188, 3.682, -2.917], [-1.594, 0.92, -2.917], [-6.377, 0.0, -2.277], [-4.783, 2.761, -2.277], [-4.783, -2.761, -2.277], [-3.188, 0.0, -2.277], [-7.971, -2.761, -2.277], [0.0, 0.0, -2.277], [-6.377, 0.0, -0.32], [-4.783, 2.761, -0.32], [-4.783, -2.761, -0.32], [-3.188, 0.0, -0.32], [-7.971, -2.761, -0.32], [0.0, 0.0, -0.32], [-7.971, 0.92, 0.32], [-3.188, -1.841, 0.32], [-6.377, -1.841, 0.32], [-4.783, 0.92, 0.32], [-3.188, 3.682, 0.32], [-1.594, 0.92, 0.32], [-7.971, 0.92, 2.277], [-3.188, -1.841, 2.277], [-6.377, -1.841, 2.277], [-4.783, 0.92, 2.277], [-3.188, 3.682, 2.277], [-1.594, 0.92, 2.277], [-6.377, 0.0, 2.917], [-4.783, 2.761, 2.917], [-4.783, -2.761, 2.917], [-3.188, 0.0, 2.917], [-7.971, -2.761, 2.917], [0.0, 0.0, 2.917], [-6.372, 0.004, 4.857], [-4.784, 2.759, 4.853], [-4.784, -2.76, 4.858], [-3.185, 0.004, 4.868], [-7.972, -2.756, 4.864], [0.002, 0.01, 4.862], [-7.961, 0.924, 5.521], [-3.188, -1.848, 5.505], [-6.373, -1.834, 5.515], [-4.785, 0.924, 5.522], [-3.199, 3.688, 5.499], [-1.592, 0.927, 5.516], [-3.212, 3.701, 7.432], [-3.189, -1.863, 7.437], [-6.379, -1.824, 7.453], [-7.947, 0.923, 7.461], [-4.785, 0.922, 7.463], [-1.585, 0.935, 7.463], [-3.196, -0.025, 8.045], [-1.618, 2.804, 8.06], [-9.534, 0.01, 8.088], [-4.793, -2.755, 8.128], [-4.784, 2.759, 8.15], [-6.362, -0.002, 8.169], [-3.146, -0.087, 9.961], [-1.698, 2.813, 9.982], [-6.317, -5.451, 10.032], [-4.797, -2.727, 10.063], [-4.805, 2.758, 10.112], [-6.338, -0.042, 10.129], [-1.599, 0.952, 10.355], [-6.456, -1.9, 10.756], [-4.704, 0.876, 10.743], [-3.25, 3.778, 10.766], [-7.881, 0.963, 10.761], [-3.208, -1.867, 10.78], [-1.671, 0.912, 12.175], [-4.101, 0.552, 12.649], [-7.327, 1.48, 12.677], [-6.948, -2.385, 12.703], [-3.762, 4.25, 12.744], [-3.082, -1.709, 12.79], [-6.128, -0.336, 13.594], [-6.194, -4.575, 13.644], [-2.839, 2.316, 13.675], [-5.258, 1.911, 14.184], [-5.107, -2.423, 14.265], [-2.055, 0.107, 14.344], [-8.303, -1.07, 14.339], [-4.157, 3.74, 15.222], [-4.255, -0.311, 15.114], [-7.394, 1.037, 15.19], [-7.351, -3.156, 15.233], [-6.408, -5.207, 16.021], [-3.209, 1.698, 16.006], [-3.25, -2.34, 15.923], [-6.403, -1.035, 16.007], [-2.256, -0.335, 16.849], [-5.448, 1.099, 16.771], [-5.43, -3.088, 16.847], [-2.232, 3.798, 16.85], [-4.465, 3.141, 17.686], [-4.496, -0.971, 17.652], [-7.641, 0.371, 17.686], [-1.266, 1.744, 17.695], [-3.48, 5.237, 18.496], [-3.502, 1.115, 18.478], [-6.691, 2.514, 18.468], [-6.676, -1.673, 18.523], [-2.544, -0.941, 19.29], [-5.723, 0.451, 19.265], [-5.702, -3.743, 19.316], [-2.516, 3.187, 19.296], [-1.558, 1.152, 20.085], [-4.752, 2.556, 20.087], [-4.76, -1.597, 20.101], [-7.897, -0.261, 20.151], [-3.799, 0.497, 20.927], [-6.961, 1.873, 20.934], [-6.939, -2.338, 21.01], [-3.759, 4.637, 20.932], [-2.816, -1.536, 21.779], [-6.0, -0.198, 21.8], [-5.927, -4.399, 21.873], [-2.816, 2.588, 21.733], [-1.824, 0.572, 22.552], [-5.051, 1.956, 22.58], [-5.018, -2.226, 22.635], [-8.134, -0.962, 22.721], [-4.089, -0.096, 23.381], [-7.178, 1.229, 23.414], [-7.187, -3.018, 23.553], [-4.041, 4.078, 23.359]]}, "structure_relaxed_in_r2scan": {"lattice_angstrom": [[-3.188, 5.523, 0.0], [-6.377, -5.523, 0.0], [-1.407, 2.976, 39.173]], "species": ["Ni", "Ni", "Ni", "Ni", "Mo", "Mo", "Mo", "Mo", "Ni", "Ni", "Ni", "Ni", "Ni", "Ni", "Ni", "Ga", "Ga", "Ga", "Ga", "Ga", "Ga", "N", "N", "N", "N", "N", "N", "Ga", "Ga", "Ga", "Ga", "Ga", "Ga", "N", "N", "N", "N", "N", "N", "Ga", "Ga", "Ga", "Ga", "Ga", "Ga", "N", "N", "N", "N", "N", "N", "Ga", "Ga", "Ga", "Ga", "Ga", "Ga", "N", "N", "N", "N", "N", "N", "Ga", "Ga", "Ga", "Ga", "Ga", "Ga", "N", "N", "N", "N", "N", "N", "Ga", "Ga", "Ga", "Ga", "Ga", "Ga", "N", "N", "N", "N", "N", "N", "Ga", "Ga", "Ga", "Ga", "Ga", "Ga", "N", "N", "N", "N", "N", "N", "Ga", "Ga", "Ga", "Ga", "Ga", "Ga", "N", "N", "N", "N", "N", "N", "Ga", "Ga", "Ga", "Ga", "Ga", "Ga", "N", "N", "N", "N", "N", "N", "Ni", "Mo", "Mo", "Mo", "Mo", "Ni", "Ni", "Ni", "Ni", "Ni", "Ni", "Ni", "Ni", "Ni", "Ni", "Ni", "Ni", "Ni", "Ni", "Ni", "Ni", "Mo", "Mo", "Mo", "Mo", "Ni", "Ni", "Ni", "Ni", "Ni", "Ni", "Ni", "Ni", "Ni", "Ni", "Ni", "Ni", "Ni", "Ni", "Ni", "Ni", "Mo", "Mo", "Mo", "Mo", "Ni", "Ni", "Ni", "Ni", "Ni", "Ni", "Ni", "Ni", "Ni", "Ni", "Ni", "Ni"], "cartesian_positions_angstrom": [[-1.646, -0.697, -15.131], [-4.724, 0.581, -14.912], [-7.699, -2.704, -14.524], [-4.655, -3.771, -14.664], [-3.757, 2.872, -14.234], [-6.769, -0.32, -13.928], [-3.714, -1.51, -14.018], [-6.693, -4.765, -13.679], [-2.732, 0.882, -13.351], [-5.812, 2.054, -13.178], [-5.872, -2.391, -12.985], [-8.612, -1.386, -12.769], [-1.644, -1.148, -12.674], [-4.777, -0.055, -12.49], [-7.922, 1.046, -12.211], [-4.83, 2.756, -10.829], [-7.952, -2.74, -10.761], [-0.053, -0.08, -10.791], [-4.789, -2.58, -10.75], [-3.092, 0.006, -10.763], [-6.354, -0.047, -10.675], [-7.972, 0.955, -10.133], [-4.746, 0.929, -10.089], [-3.208, 3.629, -10.04], [-1.547, 0.954, -10.058], [-3.181, -1.816, -10.008], [-6.409, -1.832, -9.967], [-4.762, 0.93, -8.121], [-3.188, 3.671, -8.106], [-1.578, 0.935, -8.11], [-3.18, -1.834, -8.089], [-7.97, 0.941, -8.136], [-6.386, -1.838, -8.052], [-6.374, 0.026, -7.475], [-9.548, 0.004, -7.479], [-4.779, 2.76, -7.45], [-3.175, 0.012, -7.458], [-4.78, -2.76, -7.452], [-1.599, 2.761, -7.434], [-6.376, 0.012, -5.516], [-4.781, 2.761, -5.508], [-4.781, -2.762, -5.505], [-3.185, 0.005, -5.511], [-7.974, -2.762, -5.497], [0.006, 0.002, -5.521], [-7.97, 0.921, -4.865], [-3.187, -1.838, -4.866], [-6.375, -1.833, -4.87], [-4.78, 0.921, -4.865], [-3.19, 3.687, -4.864], [-1.588, 0.918, -4.864], [-7.971, 0.92, -2.917], [-3.188, -1.841, -2.917], [-6.377, -1.841, -2.917], [-4.783, 0.92, -2.917], [-3.188, 3.682, -2.917], [-1.594, 0.92, -2.917], [-6.377, 0.0, -2.277], [-4.783, 2.761, -2.277], [-4.783, -2.761, -2.277], [-3.188, 0.0, -2.277], [-7.971, -2.761, -2.277], [0.0, 0.0, -2.277], [-6.377, 0.0, -0.32], [-4.783, 2.761, -0.32], [-4.783, -2.761, -0.32], [-3.188, 0.0, -0.32], [-7.971, -2.761, -0.32], [0.0, 0.0, -0.32], [-7.971, 0.92, 0.32], [-3.188, -1.841, 0.32], [-6.377, -1.841, 0.32], [-4.783, 0.92, 0.32], [-3.188, 3.682, 0.32], [-1.594, 0.92, 0.32], [-7.971, 0.92, 2.277], [-3.188, -1.841, 2.277], [-6.377, -1.841, 2.277], [-4.783, 0.92, 2.277], [-3.188, 3.682, 2.277], [-1.594, 0.92, 2.277], [-6.377, 0.0, 2.917], [-4.783, 2.761, 2.917], [-4.783, -2.761, 2.917], [-3.188, 0.0, 2.917], [-7.971, -2.761, 2.917], [0.0, 0.0, 2.917], [-6.376, 0.001, 4.863], [-4.788, 2.756, 4.859], [-4.786, -2.763, 4.864], [-3.188, -0.001, 4.876], [-7.976, -2.759, 4.871], [-0.002, 0.006, 4.87], [-7.964, 0.922, 5.508], [-3.191, -1.851, 5.499], [-6.376, -1.837, 5.505], [-4.788, 0.921, 5.506], [-3.203, 3.685, 5.49], [-1.594, 0.925, 5.509], [-3.215, 3.699, 7.435], [-3.193, -1.867, 7.446], [-6.381, -1.828, 7.456], [-7.952, 0.921, 7.462], [-4.786, 0.919, 7.459], [-1.589, 0.932, 7.471], [-3.198, -0.026, 8.028], [-1.62, 2.802, 8.049], [-9.538, 0.008, 8.068], [-4.798, -2.76, 8.113], [-4.785, 2.753, 8.126], [-6.365, -0.003, 8.141], [-3.155, -0.081, 9.961], [-1.712, 2.81, 9.99], [-6.328, -5.455, 10.031], [-4.806, -2.731, 10.075], [-4.813, 2.743, 10.11], [-6.342, -0.041, 10.12], [-1.605, 0.949, 10.343], [-6.464, -1.898, 10.736], [-4.709, 0.866, 10.726], [-3.262, 3.78, 10.741], [-7.895, 0.952, 10.736], [-3.212, -1.863, 10.728], [-1.677, 0.932, 12.168], [-4.106, 0.518, 12.663], [-7.372, 1.388, 12.691], [-6.926, -2.388, 12.696], [-3.82, 4.231, 12.73], [-3.126, -1.763, 12.757], [-6.122, -0.368, 13.656], [-6.238, -4.582, 13.647], [-2.86, 2.298, 13.662], [-5.299, 1.879, 14.166], [-5.107, -2.471, 14.278], [-2.094, 0.072, 14.312], [-8.33, -1.084, 14.287], [-4.192, 3.729, 15.203], [-4.255, -0.353, 15.15], [-7.414, 0.991, 15.233], [-7.388, -3.161, 15.231], [-6.428, -5.22, 15.999], [-3.25, 1.699, 15.99], [-3.266, -2.384, 15.976], [-6.412, -1.08, 16.04], [-2.288, -0.33, 16.824], [-5.471, 1.067, 16.802], [-5.446, -3.13, 16.888], [-2.264, 3.798, 16.844], [-4.517, 3.155, 17.678], [-4.513, -0.99, 17.683], [-7.643, 0.327, 17.739], [-1.298, 1.756, 17.674], [-3.507, 5.262, 18.464], [-3.535, 1.148, 18.465], [-6.713, 2.498, 18.522], [-6.665, -1.721, 18.587], [-2.568, -0.908, 19.298], [-5.725, 0.442, 19.319], [-5.696, -3.805, 19.411], [-2.538, 3.243, 19.291], [-1.612, 1.218, 20.025], [-4.774, 2.608, 20.116], [-4.763, -1.609, 20.189], [-7.827, -0.322, 20.276], [-3.813, 0.553, 20.934], [-6.941, 1.873, 21.024], [-6.893, -2.425, 21.146], [-3.759, 4.76, 20.888], [-2.801, -1.464, 21.799], [-5.954, -0.198, 21.9], [-5.82, -4.492, 22.077], [-2.868, 2.706, 21.708], [-1.818, 0.738, 22.494], [-5.026, 2.047, 22.629], [-4.939, -2.22, 22.752], [-8.015, -1.05, 22.894], [-3.988, 0.012, 23.428], [-7.101, 1.228, 23.582], [-6.996, -3.1, 23.764], [-4.025, 4.264, 23.31]]}}], "run_times": ["structure search with the learned potential PET-MAD, 2 runs (112 to 180 atoms): 621 to 1,176 s each on 16 vCPUs (AMD EPYC).", "r²SCAN relaxation in our DFT code, 2 runs (112 to 180 atoms): 156 to 549 s each on 16 vCPUs (Intel Xeon).", "r²SCAN single point in our DFT code (112 atoms): 1,499 s on 16 vCPUs (Intel Xeon).", "r²SCAN single point in our DFT code (180 atoms): 279 s on 16 vCPUs (AMD EPYC)."]}